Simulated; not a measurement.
{"formula": "LaPO4", "space_group": "P2_1/c", "property": "relaxed structure and ground state", "method": {"name": "LAK", "program": "VASP 6.6.1", "in_general": "The crystal is relaxed with density functional theory in VASP, a plane-wave PAW code, using LAK, a meta-GGA functional, with spin. DFT starts from a learned potential's guess (PET-MAD or PET-OMat) where that lies near the starting structure, and from the starting structure too where the guess goes far. A few collinear magnetic orders are tried wherever a moment survives, and the relaxation keeps the starting symmetry unless such an order lowers it. All this is at 0 K, for perfectly ordered crystals, without zero-point energy, spin–orbit coupling, a Hubbard U or long-range dispersion forces. VASP gives the energies, forces and stresses, and our own optimiser moves the atoms and the cell, with the stress corrected for the finite cutoff."}, "structure": {"cell": {"a": 6.558, "b": 7.139, "c": 8.352, "beta": 126.46}, "sites": [["La", "4e", 0.1831, 0.1604, 0.2825], ["P", "4e", 0.3072, 0.6635, 0.1958], ["O", "4e", 0.1179, 0.6705, 0.6201], ["O", "4e", 0.1964, 0.509, 0.2514], ["O", "4e", 0.3282, 0.6065, 0.0284], ["O", "4e", 0.4216, 0.2153, 0.1297]], "relaxed_in": "LAK", "starting_structure": "a measured one from the Crystallography Open Database", "before_relaxation": {"space_group": "P2_1/c", "cell": {"a": 6.503, "b": 7.071, "c": 8.28, "beta": 126.59}, "sites": [["La", "4e", 0.1809, 0.1603, 0.2815], ["P", "4e", 0.3074, 0.6639, 0.1953], ["O", "4e", 0.1165, 0.6685, 0.6201], ["O", "4e", 0.1974, 0.5077, 0.2497], ["O", "4e", 0.327, 0.6071, 0.0252], ["O", "4e", 0.4176, 0.2168, 0.1277]]}}, "values": {"volume_Å3_per_atom": 13.1, "density_g_per_cm3": 4.94, "formation_energy_eV_per_atom": -3.331, "band_gap_eV": 5.49, "least_direct_gap_eV": 5.52, "magnetic_order": "none"}, "measured": ["Measured at an unlisted temperature: a = 6.503 Å, b = 7.071 Å, c = 8.280 Å and β = 126.59° (Ni et al., American Mineralogist 80, 21, 1995; COD 9001647). The relaxed volume is 2.9% larger. In the measured cell, the relaxed fractional coordinates put every atom within 0.03 Å of its measured place."], "notes_on_the_results": {"notes": ["Relaxed LaPO₄: space group P2_1/c, 24 atoms in the primitive cell, 13.10 Å³ per atom, 4.94 g/cm³", "Neighbours: La has 9 O at 2.50 to 2.81 Å [1 more O at 3.23 Å]. P has 4 O (1 at 1.53, 2 at 1.54 and 1 at 1.55 Å). O1 has 1 P at 1.55 Å and 3 La (1 at 2.63, 1 at 2.71 and 1 at 2.81 Å). O2 has 1 P at 1.54 Å and 2 La at 2.51 and 2.57 Å. O3 has 1 P at 1.54 Å and 2 La at 2.54 and 2.63 Å. O4 has 1 P at 1.53 Å and 2 La at 2.50 and 2.57 Å.", "Formation energy: −3.331 eV per atom, from double hcp La (space group P6_3/mmc, antiferromagnetic in LAK, unlike the real metal), black P (space group Cmce; measured enthalpies start from red P or else from white P, which lies higher) and O₂ molecules.", "Magnetism: no moments survive from a start with parallel spins.", "Band gap (LAK): 5.49 eV, indirect, from the zone-boundary point k = (0.5, 0, 0) to a point near k = (0.29, 0.01, −0.4). The least direct gap is 5.52 eV, at the zone-boundary point k = (0.5, 0, 0). Here k is in the reciprocal axes of the conventional cell."]}, "run_times": {"this_calculation": ["VASP, LAK single point (24 atoms, 16 k-points, spin-polarised, light settings): 12 min on 4 vCPUs (AMD EPYC).", "VASP, LAK single point (24 atoms, 72 k-points): 4.8 min on 16 vCPUs (AMD EPYC).", "The learned potential PET-OMat, finite-difference Hessian to precondition DFT's relaxation (24 atoms): 12 s on 4 vCPUs (AMD EPYC).", "VASP, LAK relaxation (24 atoms, 16 k-points, 4 steps): 11 min on 16 vCPUs (AMD EPYC).", "VASP, LAK single point with band energies (24 atoms, 36 k-points, bands at 121 k-points): 15 min on 16 vCPUs (Intel Xeon).", "Together these used 9.2 vCPU-hours."]}}